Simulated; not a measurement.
{"formula": "LaY2P", "space_group": "R-3m", "property": "a calculation that gave no result", "of": {"calculation": "the spins' linear response", "settings": {"transition": "Néel", "functional": "r2SCAN"}}, "method": {"name": "the spins' linear response, for the crystal as relaxed in r²SCAN+rVV10", "program": "dft"}, "notes": ["The remaining notes are on the crystal's structure and ground state.", "r²SCAN+rVV10 can give a metal moments that are too large, or that the real one lacks, and can choose the wrong order."], "structure": {"cell": {"a": 3.845, "c": 28.985}, "sites": [["La", "3a", 0, 0, 0], ["Y", "6c", 0, 0, 0.2224], ["P", "3b", 0, 0, 0.5]], "relaxed_in": "r²SCAN+rVV10", "starting_structure": "a calculated one from the Alexandria database"}, "ground_state": {"method": "r²SCAN+rVV10", "program": "dft", "energy_above_hull_meV_per_atom": 110, "magnetic_order": "antiferromagnetic"}, "notes_on_the_results": {"notes": ["The calculation in r²SCAN gave no ordering temperature. The response couldn't be completed, as happens where a moment dies on the finer mesh or the state is unstable, so there are no values."]}, "run_times": {"this_calculation": ["r²SCAN single point (8 atoms, 64 k-points, spin-polarised, light settings): 13 s on 4 vCPUs (AMD EPYC).", "r²SCAN single point with exchange couplings, stopped by an error (8 atoms, 400 k-points, spin-polarised): 45 s on 16 vCPUs (Intel Xeon).", "Together these used 13 vCPU-minutes."]}}